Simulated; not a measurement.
{"formula": "MgS2", "space_group": "Pa-3", "property": "Seebeck coefficient against doping and temperature", "of": {"carriers": "holes"}, "method": {"name": "Boltzmann equation at a constant relaxation time, on HSE06's bands with spin–orbit coupling, as our own script fitted them to its levels and r²SCAN's", "program": "The DFT code and BoltzTraP2 26.3.1", "known_error": "In our only tests with gaps over 1 eV in r²SCAN, on three oxides and TiCoSb, whose gaps reach 2.2 eV, it fell short of all 14 measured coefficients, typically by a third."}, "notes": ["BoltzTraP2 interpolated the bands from 215 k-points that symmetry leaves distinct, and misses further points near the edges by about 4 meV.", "Each mass is that of one parabolic band with as many holes and the same conductivity or Seebeck coefficient.", "While one sign of carrier conducts, the coefficient depends on how the relaxation time changes with energy, and not on its length. The second set of values has scattering in proportion to the density of states, which in doped crystals missed measurements by more, nearly always falling short, and sometimes had the wrong sign.", "Doping only moves the Fermi level in the static crystal's bands, which is crude at 10²¹ per cm³. Phonon drag and polarons are left out, and whether the crystal can be so doped or so heated isn't calculated.", "The remaining notes are on the crystal's structure and ground state.", "The gap in r²SCAN is typically 20 to 30% too narrow, by our tests."], "caution": "Some of these results are doubtful; see the notes after them.", "values": {"net_doping_per_cm3": [1e+18, 1e+19, 1e+20, 1e+21], "seebeck_coefficient_microvolt_per_K": {"300 K": [649, 451, 255, 81], "600 K": [722, 524, 326, 137], "900 K": [763, 564, 366, 173]}, "seebeck_coefficient_with_scattering_by_density_of_states_microvolt_per_K": {"300 K": [623, 425, 232, 64], "600 K": [695, 497, 300, 112], "900 K": [733, 534, 336, 143]}, "conductivity_over_relaxation_time_1e18_per_ohm_m_s": {"300 K": [0.028, 0.28, 2.7, 26], "600 K": [0.027, 0.27, 2.6, 26], "900 K": [0.025, 0.25, 2.5, 24]}, "fermi_level_below_the_valence_band_top_eV": {"300 K": [-0.14, -0.08, -0.01, 0.1], "600 K": [-0.32, -0.2, -0.08, 0.08], "900 K": [-0.52, -0.34, -0.16, 0.06]}, "conductivity_mass_in_electron_masses": {"300 K": [1.0, 1.0, 1.0, 1.1], "600 K": [1.1, 1.1, 1.1, 1.1], "900 K": [1.1, 1.1, 1.1, 1.2]}, "seebeck_mass_in_electron_masses": {"300 K": [3.3, 3.3, 3.3, 2.8], "600 K": [2.9, 2.9, 2.9, 2.7], "900 K": [2.7, 2.7, 2.7, 2.5]}, "highest_power_factor_over_relaxation_time_1e10_W_per_m_K2_s": {"300 K": 22, "600 K": 49, "900 K": 72}, "doping_at_that_power_factor_per_cm3": {"300 K": 3e+20, "600 K": 7e+20, "900 K": 1e+21}, "seebeck_coefficient_at_that_power_factor_microvolt_per_K": {"300 K": 155, "600 K": 160, "900 K": 173}, "gap_of_these_bands_eV": 3.52}, "structure": {"cell": {"a": 6.108}, "sites": [["Mg", "4a", 0, 0, 0], ["S", "8c", 0.4011, 0.4011, 0.4011]], "relaxed_in": "r²SCAN", "starting_structure": "a calculated one from the Alexandria database"}, "ground_state": {"method": "r²SCAN", "program": "dft", "energy_above_hull_meV_per_atom": 5, "magnetic_order": "none"}, "notes_on_the_results": {"notes": ["The bands are r²SCAN's, corrected by a fit to HSE06's own levels at 35 k-points. Near the edges the fit misses a point that is left out of it by about 2 meV, on average.", "The bands have a gap of 3.52 eV, against a gap of 2.81 eV in r²SCAN with spin–orbit coupling.", "Within 0.3 eV of their top, the valence bands have maxima at Γ (one valley, shared by 2 bands).", "The highest power factor is sought among the dopings of 10¹⁷ to 10²¹ per cm³ that give the coefficient the carriers' own sign, and leave the Fermi level within 0.5 eV of the gap. At 900 K it is still rising at one of those limits."]}, "run_times": {"this_property": ["r²SCAN+SOC single point with band energies, 4 runs (12 atoms, 54 k-points): from 9 s (bands at 22 k-points) to 24 s (bands at 131 k-points) on 16 vCPUs (AMD EPYC), summing to 56 s.", "r²SCAN+SOC single point with band energies, 2 runs (12 atoms, 54 k-points, bands at 4 k-points): 10 to 11 s each on 4 vCPUs (AMD EPYC).", "Gaussian-process model of a hybrid's correction to the bands, 3 runs: 1 to 2 s each on 4 vCPUs (AMD EPYC), summing to 4 s.", "HSE06+SOC single point with band energies, 2 runs (12 atoms, 3×3×3 k-mesh, light settings): 61 s (bands at 18 k-points) and 82 s (bands at 13 k-points) on 16 vCPUs (AMD EPYC).", "BoltzTraP2, band interpolation and Boltzmann transport (12 atoms, 12 bands, 215 irreducible k-points): 4 s on 4 vCPUs (AMD EPYC).", "BoltzTraP2, band interpolation and search for valleys (12 atoms, 12 bands, 215 irreducible k-points): 3 s on 4 vCPUs (AMD EPYC).", "Together these used 55 vCPU-minutes."]}}